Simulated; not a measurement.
{"formula": "HgFe(SCN)4", "space_group": "I-4", "property": "orbital make-up of the electronic states", "method": {"name": "r²SCAN, with Löwdin's projections of the states", "program": "our DFT code", "known_error": "In our tests on 61 crystals, our DFT code and VASP agreed within 0.05 eV on a centre and 1 point on a share nine times in ten, but another choice of orbitals often changes a share by 10 to 60% of itself, and typically moves a centre by 0.1 eV, or by 0.3 for an early metal's d and 0.7 for a metal's p."}, "notes": ["Our DFT code projects the states on free atoms' orbitals, made orthogonal by Löwdin's method, and our own script averages over energy, so counts and shares are approximate.", "A shell's centre is the mean energy of the middle 80% of its filled states, over all its element's atoms, and its marks are the means around their 10% and 90% points. Its count includes its share of the bonds, so a formally empty shell has one too.", "What a shell has below the lowest energy that is counted, as in the 2s bands of N, O and F, is left out, so its count can be short.", "Energies are from the valence-band top, and states are counted down to −12 eV, or −17 for Hg 5d. A shell may have gaps between its marks, so its centre is a mean and needn't be a level. Weight in a distant band can pull a mark far out, and the centre too.", "The shares of the highest filled and the lowest empty state are means over any states that are degenerate with them. Those within 0.3 eV can differ, since a flatter band nearby can outweigh that state.", "The rest of the states lies in shells that aren't named, such as most elements' outer s, or in no orbital, as between the atoms. Most metals' empty p shells aren't projected on, so their neighbours' counts and shares take in part of that weight.", "These states are calculated without spin–orbit coupling, which would split Hg 5d.", "The remaining notes are on the crystal's structure and ground state.", "r²SCAN can choose the wrong magnetic order, or give one to a crystal that really has none."], "caution": "The crystal's structure or ground state is in some doubt; see the notes after the results.", "values": {"filled_shells": {"Hg 5d": {"electrons_per_atom": 10.0, "centre_eV": -7.41, "lower_mark_eV": -8.4, "upper_mark_eV": -5.8}, "Fe 3d": {"electrons_per_atom": 6.2, "centre_eV": -3.32, "lower_mark_eV": -7.3, "upper_mark_eV": -0.6}, "C 2p": {"electrons_per_atom": 2.1, "centre_eV": -5.67, "lower_mark_eV": -7.0, "upper_mark_eV": -4.4}, "N 2p": {"electrons_per_atom": 3.8, "centre_eV": -5.4, "lower_mark_eV": -8.3, "upper_mark_eV": -2.1}, "S 3p": {"electrons_per_atom": 4.3, "centre_eV": -3.9, "lower_mark_eV": -7.9, "upper_mark_eV": -1.8}}, "shares_within_0.3_eV_of_the_valence_band_top_percent": {"Fe 3d": 77, "C 2p": 9, "S 3p": 9, "N 2p": 1, "the rest": 3}, "shares_within_0.3_eV_of_the_conduction_band_bottom_percent": {"Fe 3d": 71, "C 2p": 13, "S 3p": 7, "N 2p": 2, "the rest": 7}, "shares_of_the_highest_filled_state_percent": {"Fe 3d": 79, "S 3p": 10, "C 2p": 8, "N 2p": 1, "the rest": 2}, "shares_of_the_lowest_empty_state_percent": {"Fe 3d": 65, "C 2p": 15, "S 3p": 5, "N 2p": 3, "the rest": 12}, "other_spins_edge_below_the_valence_band_top_eV": 1.46, "other_spins_edge_above_the_conduction_band_bottom_eV": 0.67, "top_and_bottom_have_opposite_spins": false}, "structure": {"cell": {"a": 11.229, "c": 4.492}, "sites": [["Hg", "2a", 0, 0, 0], ["Fe", "2c", 0, 0.5, 0.25], ["C", "8g", 0.0747, 0.2751, 0.8852], ["N", "8g", 0.045, 0.3603, 0.015], ["S", "8g", 0.119, 0.1582, 0.6993]], "relaxed_in": "r²SCAN", "starting_structure": "a calculated one from the Materials Project"}, "ground_state": {"method": "r²SCAN", "program": "our DFT code", "energy_above_hull_meV_per_atom": 298, "magnetic_order": "ferromagnetic", "kind_of_order_is_decided_in_this_method": false}, "notes_on_the_results": {"notes": ["The remaining notes are on the crystal's structure and ground state.", "The magnetic order is undecided, since the lowest states are too close to rank with confidence.", "The gap depends on the order: in r²SCAN and on the same k-points, another state, with opposed spins and no net moment, has a gap that is 0.06 eV wider.", "A distortion to a lower symmetry strains the crystal by up to 0.2% and shifts atoms by up to 0.06 Å, which is averaged out in the structure that is given.", "Without a U, the gap in r²SCAN of a compound with moments on an open d shell can be several times too narrow."]}, "run_times": {"this_property": ["Our DFT code, r²SCAN single point with density of states (28 atoms, 4×4×4 k-mesh, 7×7×7 k-mesh for the density of states, spin-polarised): 6.2 min on 16 vCPUs (AMD EPYC)."]}}